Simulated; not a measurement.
{"formula": "MnSe2", "space_group": "Pa-3", "property": "the gap and the moments in a hybrid functional", "method": {"name": "a hybrid functional, starting from the crystal as relaxed in r²SCAN", "program": "dft", "settings": {"hybrid": "PBE0"}, "run_in": "PBE0", "as_run": ["The DFT code calculated the crystal as relaxed in r²SCAN, with no atom moved and in its magnetic order, in PBE0, which has 25% exact exchange at every range, with the rest of exchange and correlation from PBE."], "in_general": "Bands and any moments are made self-consistent in the hybrid from the ground state's magnetic order, with atoms held and without spin–orbit coupling. The less a crystal screens, the more exact exchange it needs. In our tests against 125 nonmagnetic solids' measured gaps, HSE06 was mostly nearer where PBE0 gave under 5 eV, which averaged 0.5 too wide. PBE0 was nearer above. Beyond 6.5 eV both fell short. The DFT code gives the levels and the moments, and our own scripts find the band edges among them."}, "notes": ["The DFT code calculated the crystal as relaxed in r²SCAN, with no atom moved and in its magnetic order, in PBE0, which has 25% exact exchange at every range, with the rest of exchange and correlation from PBE."], "structure": {"cell": {"a": 6.407}, "sites": [["Mn", "4a", 0, 0, 0], ["Se", "8c", 0.3924, 0.3924, 0.3924]], "relaxed_in": "r²SCAN", "starting_structure": "a measured one from the Crystallography Open Database"}, "values": {"band_gap_by_PBE0_in_eV": 2.29}, "notes_on_the_results": {"notes": ["Band gap (PBE0): 2.29 eV, indirect. The least direct gap is 2.55 eV. That is in the zone of the magnetic cell, which is twice as large as the crystal's primitive cell and folds its bands. r²SCAN's own gap is 0.77 eV, and its least direct gap is 1.02 eV.", "Moments in PBE0: Mn 4.46 (4.34 before) μB, with a net moment of 0.00 μB per formula unit."]}, "run_times": {"this_calculation": ["PBE0 single point (24 atoms, 18 k-points, spin-polarised): 89 s on 16 vCPUs (Intel Xeon).", "PBE0 single point with band energies (24 atoms, 18 k-points, bands at 8 k-points, spin-polarised): 3.0 min on 32 vCPUs (AMD EPYC).", "Together these used 2.0 vCPU-hours."]}}